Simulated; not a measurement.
{"formula": "Ba3Pt8Sn", "space_group": "R3m", "property": "Mössbauer parameters", "of": {"nucleus": "119Sn"}, "method": {"name": "r²SCAN", "program": "dft", "known_error": "In our tests its isomer shifts missed 27 measured ones by 0.12 mm/s on average, and its splittings were typically a quarter off, and too large for tin(II)."}, "notes": ["The parameters are for atoms at rest. Velocities are for the γ ray of 23.87 keV. The splitting has the sign of eQVzz, for the excited level's tabulated quadrupole moment Q of −132 mb (Stone, IAEA, INDC(NDS)-0833, 2021).", "The isomer shift is against CaSnO₃ or SnO₂, from the density at the nucleus by a straight line that is fitted to the measured shifts of 27 sites. How well it ranks similar crystals hasn't been tested.", "Spin–orbit coupling is left out, which can move the gradients at and beside Pt and Sn. In our tests it moved some heavy elements' by next to nothing, and Bi's in Bi₂Se₃ by over half."], "values": {"sites": {"Sn": {"isomer_shift_mm_per_s": 2.74, "quadrupole_splitting_mm_per_s": 0.92, "Vzz_1e21_V_per_m2": -11.1, "asymmetry": 0, "Vzz_axis": "along c"}}}, "structure": {"cell": {"a": 5.644, "c": 27.08}, "sites": [["Ba", "3a", 0, 0, 0], ["Ba", "3a", 0, 0, 0.1278], ["Ba", "3a", 0, 0, 0.5105], ["Pt", "3a", 0, 0, 0.3127], ["Pt", "3a", 0, 0, 0.8143], ["Pt", "9b", 0.1657, 0.8343, 0.8995], ["Pt", "9b", 0.1667, 0.8333, 0.396], ["Sn", "3a", 0, 0, 0.6442]], "relaxed_in": "r²SCAN", "starting_structure": "a calculated one from the Alexandria database"}, "ground_state": {"method": "r²SCAN", "program": "dft", "energy_above_hull_meV_per_atom": 77, "magnetic_order": "none"}, "notes_on_the_results": {"notes": ["By Löwdin's projections, Sn's valence shell holds 1.55 s and 2.22 p electrons, of which the p orbital along the axis of Vzz holds 0.80 electrons, and the two across it 0.71 each on average. These counts move charge from anions to cations, so they compare only between sites with like neighbours, and to about 0.03 electron. In our tests an imbalance of under 0.2 electron followed the gradient poorly. In a few test crystals an s electron was worth about +3.6 mm/s of shift, and a p electron −0.4."]}, "run_times": {"this_property": ["r²SCAN single point with electric field gradients (12 atoms, 864 k-points): 32 s on 16 vCPUs (Intel Xeon).", "r²SCAN single point with electric field gradients (12 atoms, 392 k-points): 31 s on 4 vCPUs (AMD EPYC).", "r²SCAN single point (12 atoms, 392 k-points): 40 s on 4 vCPUs (AMD EPYC).", "Together these used 13 vCPU-minutes."]}}